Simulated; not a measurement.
{"subject": "Segregation of Mo in place of Si to the coincidence interface of tetragonal MoSi2(110) with Ru(0001)", "series": ["Guests in place of Si at the coincidence interface of tetragonal MoSi2(110) with Ru(0001), in which the guest changes", "Mo in place of Si at the interfaces of MoSi2 (C11b), in which the other material or the faces that meet changes"], "method": "Plane-wave PAW r²SCAN, at a cutoff of 450 eV, with no spin–orbit coupling, zero-point energy or entropy. The periodic cell has 202 sites and one guest for every 1.24 nm² of the interface, 11.9 Å from its images. Its size is fixed, and its second interface, whose atoms are held, is 13.5 Å away across the MoSi2. The learned potential PET-MAD proposed forms at the interface from 116 starts. r²SCAN relaxed 7 of those forms, mostly the likeliest to be lowest. The perfect crystal, in a cell of 81 sites, was searched likewise. A guest beside a vacancy wasn't tried, and a large one may lie lower there. Nor was it tried on the sites of the Ru or inside that, where it may lie lower. Relaxations ran to 0.015 eV/Å, looser than the program's default, on 4 k-points with a Gaussian smearing of 0.25 eV. Each energy is a single point on 21 k-points, at a smearing of 0.15 eV, with a search for lower electronic states, extrapolated to no smearing. In those the program solves a few k-points and interpolates to the rest, which isn't its default, and the search's trials take a coarser mesh. The other cells' meshes are about as dense. The other methods are such single points on r²SCAN's lowest structures, scaled to their own volume of MoSi2: PBEsol (360 eV, lengths × 0.9978) and RPBE (360 eV, lengths × 1.0101). Neighbours are an element's atoms up to 1.25 times as far as its nearest. A segregation energy is a form's energy less that of the guest's lowest form in the perfect crystal, so a negative one means that the interface binds it. The perfect crystal's lowest form was also relaxed in r²SCAN in a cell of 432 sites. That changes its lowest energy by -0.07 eV in r²SCAN, -0.08 eV in PBEsol and -0.06 eV in RPBE, and the segregation energies count from there. Whether the guest would dissolve or precipitate isn't tested.", "known_errors": "In our tests on 6 cases at interfaces, twice the area moved the lowest segregation energy by 0.04 eV on average (8% of the mean size, and at most 0.11 eV), and the change in the work of separation by 0.07 eV on average (8% of the mean size, and at most 0.18 eV). Harder searches on other potentials found a form over 0.05 eV lower, in the bulk or at the interface, in none of 20 random cases, and on the faces in 4 of 20. None of those tests had a compound wire or SiO2. In MoSi2 and WSi2 a defect's energy can converge slowly with the cell's size. So a weak binding's sign may differ at a lower coverage. ", "lab_check": "Too few measurements could be compared to pass or fail our segregation energies at interfaces. Against the only one, a loosely measured enthalpy at Al's interface with Al₂O₃, r²SCAN bound the guest too weakly, by 57% of the measured size.", "clean_interface": {"method": "r²SCAN", "surface_cells_of_wire_and_partner": [7, 19], "angle_between_their_shortest_lattice_vectors_deg": 4.2, "wire_strain_percent": 0, "partner_principal_strains_percent": [1.6, 1.3], "wire_thickness_A": 13.5, "partner_thickness_A": 8.6, "wire_atoms_in_a_full_layer": 21, "wire_atoms_added_at_the_interface": 0, "wires_outer_layers": [{"atoms": 21, "spacing_from_the_partners_first_layer_A": 2.22}], "pairs_across_the_interface": {"Mo-Ru": {"shortest_A": 2.49, "within_3.6_A": {"pairs_per_nm2": 21.8, "mean_A": 2.98}}, "Si-Ru": {"shortest_A": 2.32, "within_3.08_A": {"pairs_per_nm2": 26.6, "mean_A": 2.64}}}, "work_of_separation_J_m2": 4.24, "work_of_parting_one_layer_within_the_wire_J_m2": 3.73, "found_by": "learned potentials' searches over translations and the number of the wire's formula units, with the lowest forms relaxed in r²SCAN. The orientation and termination were chosen, and the interface was kept sharp."}, "in_the_perfect_crystal": [{"form": "in place of Si", "r²SCAN": {"site_without_the_guest": {"neighbours": "9 Si at a mean 2.88 Å and 5 Mo at a mean 2.60 Å", "Voronoi_volume_A3": 13.4}, "guest_to_neighbours_A": {"Mo": [2.56, 2.67, 2.67, 2.67, 2.67], "Si": [2.65, 2.65, 2.65, 2.65, 2.67, 3.18, 3.18, 3.19, 3.19]}, "guest_Voronoi_volume_A3": 13.9, "largest_move_of_the_host_A": 0.06, "guest_Bader_charge_e": 0.44, "guest_Hirshfeld_moment_muB": 0.85}, "PBEsol": {"guest_Hirshfeld_moment_muB": 0.55}, "RPBE": {"guest_Hirshfeld_moment_muB": 0.68}}], "at_the_interface": [{"form": "in place of Si, 1.0 Å from the plane", "such_places_per_nm2": 0.81, "r²SCAN": {"site_without_the_guest": {"neighbours": "2 Ru at a mean 2.57 Å, 4 Si at a mean 2.62 Å and 4 Mo at a mean 2.64 Å", "Voronoi_volume_A3": 13.5}, "guest_to_neighbours_A": {"Ru": [2.46, 2.59, 2.94], "Si": [2.58, 2.62, 2.68, 2.79], "Mo": [2.62, 2.65, 2.65, 2.89]}, "guest_Voronoi_volume_A3": 13.9, "largest_move_of_the_host_A": 0.13, "guest_Bader_charge_e": 0.53, "guest_Hirshfeld_moment_muB": 0.0, "segregation_energy_eV": -2.72}, "PBEsol": {"guest_Hirshfeld_moment_muB": 0.0}, "RPBE": {"guest_Hirshfeld_moment_muB": 0.0}}, {"form": "in place of Si, 1.0 Å from the plane", "such_places_per_nm2": 0.81, "r²SCAN": {"site_without_the_guest": {"neighbours": "3 Ru at a mean 2.71 Å, 4 Si at a mean 2.62 Å and 4 Mo at a mean 2.67 Å", "Voronoi_volume_A3": 13.5}, "guest_to_neighbours_A": {"Ru": [2.41, 2.67, 2.87], "Si": [2.57, 2.66, 2.67, 2.8], "Mo": [2.6, 2.64, 2.72, 2.91]}, "guest_Voronoi_volume_A3": 13.9, "largest_move_of_the_host_A": 0.1, "guest_Bader_charge_e": 0.54, "guest_Hirshfeld_moment_muB": 0.0, "segregation_energy_eV": -2.67}}, {"form": "in place of Si, 1.0 Å from the plane", "such_places_per_nm2": 0.81, "r²SCAN": {"site_without_the_guest": {"neighbours": "3 Ru at a mean 2.72 Å, 4 Si at a mean 2.60 Å and 4 Mo at a mean 2.65 Å", "Voronoi_volume_A3": 13.4}, "guest_to_neighbours_A": {"Ru": [2.4, 2.71, 2.87], "Si": [2.55, 2.62, 2.65, 2.86], "Mo": [2.62, 2.65, 2.68, 2.87]}, "guest_Voronoi_volume_A3": 13.9, "largest_move_of_the_host_A": 0.1, "guest_Bader_charge_e": 0.51, "guest_Hirshfeld_moment_muB": 0.0, "segregation_energy_eV": -2.65}}, {"form": "in place of Si, 1.0 Å from the plane", "such_places_per_nm2": 0.81, "r²SCAN": {"site_without_the_guest": {"neighbours": "3 Ru at a mean 2.71 Å, 4 Si at a mean 2.60 Å and 4 Mo at a mean 2.65 Å", "Voronoi_volume_A3": 13.3}, "guest_to_neighbours_A": {"Ru": [2.46, 2.59, 2.9], "Si": [2.56, 2.6, 2.66, 2.83], "Mo": [2.63, 2.65, 2.67, 2.86]}, "guest_Voronoi_volume_A3": 13.8, "largest_move_of_the_host_A": 0.1, "guest_Bader_charge_e": 0.52, "guest_Hirshfeld_moment_muB": 0.0, "segregation_energy_eV": -2.64}}, {"form": "in place of Si, 1.0 Å from the plane (the roomiest site)", "such_places_per_nm2": 0.81, "r²SCAN": {"site_without_the_guest": {"neighbours": "3 Ru at a mean 2.71 Å, 4 Si at a mean 2.63 Å and 4 Mo at a mean 2.66 Å", "Voronoi_volume_A3": 13.6}, "guest_to_neighbours_A": {"Ru": [2.42, 2.7, 2.84], "Si": [2.57, 2.63, 2.7, 2.83], "Mo": [2.6, 2.66, 2.7, 2.89]}, "guest_Voronoi_volume_A3": 14.0, "largest_move_of_the_host_A": 0.1, "guest_Bader_charge_e": 0.54, "guest_Hirshfeld_moment_muB": 0.0, "segregation_energy_eV": -2.62}}, {"form": "in place of Si, 1.0 Å from the plane", "such_places_per_nm2": 0.81, "r²SCAN": {"site_without_the_guest": {"neighbours": "2 Ru at a mean 2.57 Å, 4 Si at a mean 2.60 Å and 4 Mo at a mean 2.65 Å", "Voronoi_volume_A3": 13.4}, "guest_to_neighbours_A": {"Ru": [2.43, 2.64, 2.9], "Si": [2.57, 2.6, 2.67, 2.79], "Mo": [2.61, 2.67, 2.7, 2.86]}, "guest_Voronoi_volume_A3": 13.9, "largest_move_of_the_host_A": 0.11, "guest_Bader_charge_e": 0.52, "guest_Hirshfeld_moment_muB": 0.0, "segregation_energy_eV": -2.59}}, {"form": "in place of Si, 1.0 Å from the plane (the tightest site)", "such_places_per_nm2": 0.81, "r²SCAN": {"site_without_the_guest": {"neighbours": "3 Ru at a mean 2.55 Å, 4 Mo at a mean 2.61 Å and 6 Si at a mean 2.88 Å", "Voronoi_volume_A3": 13.1}, "guest_to_neighbours_A": {"Mo": [2.56, 2.59, 2.59, 2.68], "Si": [2.67, 2.69, 2.7, 2.72, 3.17, 3.21], "Ru": [2.67, 2.71, 2.71]}, "guest_Voronoi_volume_A3": 13.6, "largest_move_of_the_host_A": 0.15, "guest_Bader_charge_e": 0.49, "guest_Hirshfeld_moment_muB": 0.0, "segregation_energy_eV": -2.18}}], "lowest_form": {"segregation_energy_eV": {"r²SCAN": -2.72, "PBEsol": -2.73, "RPBE": -2.58}, "agreement": "The methods agree on the sign. In r²SCAN, PBEsol and RPBE the interface binds the guest. They span 0.15 eV, or 5% of the largest."}, "cohesion": {"method": "The cell is parted between its two materials by 13 Å of vacuum, with a dipole correction, and relaxed. The change in the work of separation is the guest's energy on the faces less that in its lowest form at the interface (Rice and Wang's measure), so a positive one strengthens it and a negative one embrittles it. This is ideal brittle parting, with no plasticity, and it matters only as far as the guest gathers there. r²SCAN relaxed 2 of the potential's forms on the faces. The two materials stay joined at the cell's second interface.", "lab_check": "This sort missed its lab check, of the sign of a guest's effect on adhesion. With the guest in the lowest form that counted on either face, r²SCAN (in some cases r²SCAN+rVV10) had the right sign in 12 of 13 cases where it lowers a measured adhesion, and in 6 of 11 where it raises one (3 of 11 before we found values on oxides' faces unsound, and stopped counting them). With the guest kept on the wire's face those were 9 of 13 and 9 of 11. Most of the measurements are loose, and a bare face can be far more reactive than a real one.", "with_the_guest_on_the_face_of_the_wire": {"form": "in place of Si, in the outermost plane of the face of MoSi2", "r²SCAN": {"site_without_the_guest": {"neighbours": "4 Si at a mean 2.61 Å and 4 Mo at a mean 2.61 Å"}, "guest_to_neighbours_A": {"Si": [2.57, 2.64, 2.65, 2.71], "Mo": [2.62, 2.62, 2.63, 2.7]}, "largest_move_of_the_host_A": 0.16, "guest_Bader_charge_e": 0.37, "guest_Hirshfeld_moment_muB": 0.0, "change_in_work_function_eV": 0.2, "segregation_energy_eV": -2.91}, "PBEsol": {"guest_Hirshfeld_moment_muB": 0.0}, "RPBE": {"guest_Hirshfeld_moment_muB": 0.0}, "change_in_work_of_separation_eV_per_guest": {"r²SCAN": -0.19, "PBEsol": -0.16, "RPBE": -0.24}, "at_this_coverage": {"r²SCAN": {"J_m2": -0.02, "percent_of_the_clean_work": -0.6}}, "agreement": "The methods agree on the sign. In r²SCAN, PBEsol and RPBE it lowers the work of separation of the interface. They span 0.08 eV, or 33% of the largest."}, "with_the_guest_on_the_face_of_the_other_material": {"form": "1.6 Å beyond the outermost plane of the face of Ru, with one Si site left empty on the other face", "r²SCAN": {"site_without_the_guest": {"neighbours": "4 Si at a mean 2.61 Å and 4 Mo at a mean 2.61 Å"}, "guest_to_neighbours_A": {"Ru": [2.33, 2.34, 2.34]}, "largest_move_of_the_host_A": 0.16, "guest_Bader_charge_e": 0.51, "guest_Hirshfeld_moment_muB": 0.0, "change_in_work_function_eV": -0.47, "segregation_energy_eV": -1.38}, "PBEsol": {"guest_Hirshfeld_moment_muB": 0.0}, "RPBE": {"guest_Hirshfeld_moment_muB": 0.0}, "change_in_work_of_separation_eV_per_guest": {"r²SCAN": 1.34, "PBEsol": 1.66, "RPBE": 1.3}, "at_this_coverage": {"r²SCAN": {"J_m2": 0.17, "percent_of_the_clean_work": 4.1}}, "agreement": "The methods agree on the sign. In r²SCAN, PBEsol and RPBE it raises the work of this parting, which isn't the easiest. They span 0.36 eV, or 22% of the largest."}, "notes_on_the_results": {"doubts": ["The clean MoSi2 parts more easily within itself, so this isn't where the joint would break, and its own atoms may also gain by staying on the other face."]}}, "structure": {"about": "The lowest form at the interface, relaxed in r²SCAN, in Å, from the guest outwards. The interface is normal to z.", "cell": [[11.283, 3.918, 0.0], [2.226, 11.755, 0.0], [-0.141, 0.486, 22.089]], "atoms": "Mo 0.00 0.00 0.00; Ru 0.72 -1.08 2.10; Si -2.24 1.27 -0.15; Ru -0.54 1.47 2.07; Si 0.07 -2.60 -0.23; Mo 0.04 2.60 -0.30; Mo -2.26 -1.35 -0.30; Mo 2.29 -1.31 -0.29; Si 2.30 1.29 -0.44; Si -1.10 -0.68 -2.47; Mo 1.17 0.63 -2.56; Ru -1.91 -0.72 2.12; Ru 2.24 1.23 1.97; Si -1.09 1.92 -2.51; Si 1.17 -1.97 -2.51; Ru -0.82 -3.24 1.91; Ru -3.23 1.70 2.03; Ru 0.85 0.57 4.10; Ru 3.53 -1.24 2.03; Mo -3.36 0.63 -2.54; Si 1.17 3.25 -2.53; Mo -1.09 -3.29 -2.52; Si 3.44 -0.68 -2.52; Ru 1.88 -3.43 1.87; Ru 1.10 3.74 2.00; Si -2.19 -3.94 -0.15; Si -2.30 3.89 -0.33; Ru -0.72 -1.74 4.13; Si 2.33 3.90 -0.13; Si -4.54 0.08 -0.35; Si 4.56 -0.06 -0.15; Si -3.35 -1.98 -2.52; Ru -1.89 0.81 4.18; Ru -1.59 3.95 1.93; Si 2.37 -4.02 -0.34; Si 3.44 1.95 -2.57; Si 0.05 -0.02 -4.79; Ru 2.10 -1.93 4.14; Ru -3.56 -3.17 1.82; Ru -4.71 -0.69 1.85; Si 0.06 5.12 -0.25; Ru -0.33 3.07 4.14; Mo -4.49 2.58 -0.34; Mo 0.05 -5.18 -0.28; Mo 4.52 2.59 -0.32; Si -4.59 -2.58 -0.22; Si 4.59 -2.60 -0.10; Mo -1.09 4.55 -2.52; Si -3.38 3.23 -2.54; Si 1.16 -4.59 -2.52; Mo 3.44 -3.27 -2.52; Si -2.23 1.28 -4.78; Mo -2.21 -1.33 -4.78; Ru 3.59 0.38 4.07; Mo 0.04 2.59 -4.79; Si 0.04 -2.64 -4.77; Si 2.29 1.28 -4.80; Mo 2.31 -1.33 -4.78; Ru 5.03 1.00 1.98; Ru 2.38 2.83 4.07; Ru -3.43 -1.51 4.08; Ru 3.80 3.56 2.01; Ru 0.49 -4.19 4.07; Ru -3.03 3.26 4.09; Ru -2.23 -3.97 4.08; Si -3.33 -4.60 -2.49; Ru -4.61 0.91 4.07; Mo 3.40 4.56 -2.53; Ru 0.74 -1.05 6.12; Ru -2.30 -5.55 1.86; Ru -0.45 1.50 6.20; Si -1.06 -5.89 -2.50; Si -4.46 -0.02 -4.78; Si -2.21 3.90 -4.78; Si -2.20 -3.94 -4.77; Ru -2.01 -0.80 6.21; Si 2.30 3.91 -4.78; Si 2.33 -3.93 -4.77; Si 4.57 -0.02 -4.77; Ru 4.75 -2.14 4.18; Ru 2.27 1.27 6.22; Ru 2.67 5.91 2.09; Ru 1.19 5.32 4.10; Si 4.48 5.18 -0.10; Mo -4.42 -5.27 -0.28; Mo -5.59 -3.30 -2.51; Si 5.66 3.24 -2.53; Mo -4.48 2.59 -4.79; Si -4.48 -2.65 -4.77; Si 0.02 5.20 -4.78; Ru -0.82 -3.30 6.19; Ru 5.13 2.62 4.09; Mo 0.06 -5.25 -4.78; Mo 4.56 2.59 -4.79; Si 4.56 -2.64 -4.77; Si -1.08 -0.68 -7.03; Mo 1.18 0.63 -7.04; Ru -3.22 1.68 6.18; Ru 3.46 -1.15 6.22; Ru 1.08 3.73 6.21; Ru 1.88 -3.51 6.21; Si -1.07 1.94 -7.05; Si 1.19 -1.98 -7.03; Ru -4.94 -3.73 4.09; Ru -1.65 3.94 6.22; Ru 3.94 5.09 4.16; Ru -5.14 -5.34 2.12; Ru -3.53 -3.08 6.21; Mo -3.34 0.62 -7.04; Ru -4.74 -0.62 6.21; Mo -1.07 -3.29 -7.03; Si 1.16 3.23 -7.05; Si 3.42 -0.69 -7.04; Si -3.32 -1.98 -7.03; Ru 5.01 1.06 6.18; Ru 3.79 3.49 6.19; Si 3.44 1.94 -7.05; Ru 5.43 5.81 2.05; Ru 0.80 0.48 8.17; Ru -3.75 -6.24 4.08; Mo -4.46 -5.25 -4.78; Si 4.53 5.20 -4.78; Ru -0.67 -1.68 8.24; Mo -1.09 4.54 -7.04; Si -3.36 3.23 -7.05; Si -5.57 -5.90 -2.48; Si 1.17 -4.60 -7.04; Mo 3.45 -3.29 -7.03; Si 5.66 5.86 -2.51; Ru -1.85 0.77 8.29; Ru -4.35 4.10 6.21; Ru -2.34 -5.56 6.18; Ru 2.08 -1.94 8.27; Ru -0.32 2.99 8.39; Ru 2.60 6.00 6.21; Si -3.34 -4.61 -7.04; Mo 3.42 4.55 -7.04; Ru -3.40 -1.48 8.31; Ru 3.57 0.44 8.40; Si -1.06 -5.90 -7.04; Ru 2.41 2.94 8.46; Si 0.07 -0.02 -9.33; Ru 0.43 -4.19 8.36; Ru -2.26 -3.99 8.29; Ru -3.01 3.18 8.45; Ru -4.67 1.00 8.25; Mo -5.59 -3.29 -7.03; Ru -5.09 -5.33 6.13; Si 5.68 3.24 -7.04; Mo -2.19 -1.33 -9.29; Si -2.22 1.27 -9.31; Mo 0.05 2.58 -9.30; Mo 2.31 -1.33 -9.28; Si 2.31 1.28 -9.31; Si 0.06 -2.64 -9.31; Ru 4.70 -2.13 8.24; Ru 5.39 5.81 6.11; Ru 1.14 5.31 8.42; Ru 5.43 7.41 4.08; Ru 5.10 2.68 8.31; Si -2.20 3.89 -9.29; Si -4.46 -0.03 -9.31; Si -2.20 -3.95 -9.30; Si 2.34 -3.93 -9.27; Ru -6.63 -7.67 2.02; Si 4.59 -0.03 -9.29; Si 2.30 3.89 -9.33; Ru -4.96 -3.81 8.27; Ru 4.00 5.10 8.16; Si -1.18 -0.23 10.43; Si 1.03 -1.46 10.40; Si -4.48 -2.66 -9.25; Mo -4.47 2.56 -9.29; Si 0.03 5.18 -9.32; Mo 1.09 1.15 10.55; Mo 0.05 -5.25 -9.30; Mo 4.56 2.60 -9.30; Si 4.58 -2.65 -9.30; Si -5.57 -5.90 -7.04; Si 5.69 5.86 -7.04; Si -1.25 2.37 10.50; Ru -3.83 -6.15 8.18; Mo -1.22 -2.80 10.58; Si 1.02 3.72 10.43; Si 3.35 -0.30 10.62; Mo -3.47 1.07 10.57; Si 3.40 2.35 10.52; Si -3.50 -1.52 10.71; Si 1.12 -4.09 10.62; Mo 3.32 -2.80 10.62; Mo -4.44 -5.26 -9.28; Si 4.54 5.19 -9.33; Mo -1.22 4.97 10.56; Si -3.50 -4.12 10.42; Si -3.55 3.81 10.62; Si -1.23 -5.32 10.51; Mo 3.24 5.06 10.56; Mo -5.71 -2.82 10.60; Ru 5.48 7.44 8.26; Si 5.55 3.75 10.44; Si -5.66 -5.40 10.39; Si 5.54 6.28 10.39"}, "run_times": ["relaxations with the learned potential PET-MAD, which propose the guest's sites, 3 runs (81 to 202 atoms): 51 to 658 s each on 16 vCPUs (AMD EPYC).", "r²SCAN relaxation, 4 runs (81 atoms): 65 to 240 s each on 8 vCPUs (AMD EPYC).", "r²SCAN single point, with a search for lower electronic states, in the DFT code, 3 runs (81 atoms): 231 to 405 s each on 8 vCPUs (AMD EPYC).", "r²SCAN single point, with a search for lower electronic states, in the DFT code (81 atoms): 239 s on 16 vCPUs (Intel Xeon).", "PBEsol stresses of the perfect crystal, for its lattice, in the DFT code (3 atoms): 20 s on 16 vCPUs (AMD EPYC).", "PBEsol single point, with a search for lower electronic states, in the DFT code (81 atoms): 62 s on 16 vCPUs (AMD EPYC).", "PBEsol single point, with a search for lower electronic states, in the DFT code, 3 runs (81 atoms): 78 to 150 s each on 8 vCPUs (AMD EPYC).", "RPBE stresses of the perfect crystal, for its lattice, in the DFT code (3 atoms): 19 s on 16 vCPUs (AMD EPYC).", "RPBE single point, with a search for lower electronic states, in the DFT code (81 atoms): 189 s on 16 vCPUs (Intel Xeon).", "RPBE single point, with a search for lower electronic states, in the DFT code, 3 runs (81 atoms): 99 to 124 s each on 8 vCPUs (AMD EPYC).", "r²SCAN relaxation (202 atoms): 279 s on 16 vCPUs (AMD EPYC).", "r²SCAN relaxation, 12 runs (202 atoms): 13 to 22 s each on one H200.", "r²SCAN single point, with a search for lower electronic states, in the DFT code, 11 runs (202 atoms): 45 to 83 s each on one H200.", "PBEsol single point, with a search for lower electronic states, in the DFT code, 5 runs (202 atoms): 26 to 47 s each on one H200.", "RPBE single point, with a search for lower electronic states, in the DFT code, 5 runs (202 atoms): 26 to 38 s each on one H200.", "r²SCAN single point, with a search for lower electronic states, in the DFT code, 3 runs (81 to 432 atoms): 16 to 69 s each on one H100.", "rev-vdW-DF2 stresses of the perfect crystal, for its lattice, in the DFT code (3 atoms): 36 s on 16 vCPUs (Intel Xeon).", "rev-vdW-DF2 single point, with a search for lower electronic states, in the DFT code, 2 runs (81 atoms): 112 to 136 s each on 8 vCPUs (AMD EPYC).", "r²SCAN relaxation (432 atoms): 32 s on one H100.", "PBEsol single point, with a search for lower electronic states, in the DFT code, 2 runs (432 atoms): 35 s each on one H100.", "RPBE single point, with a search for lower electronic states, in the DFT code, 2 runs (432 atoms): 29 to 32 s each on one H100.", "rev-vdW-DF2 single point, with a search for lower electronic states, in the DFT code, 2 runs (432 atoms): 34 to 38 s each on one H100."]}